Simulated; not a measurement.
{"formula": "Ti2N", "space_group": "I4_1/amd", "property": "phonon-limited electrical resistivity", "method": {"name": "Harmonic phonons and their coupling to the electrons by linear response in r²SCAN, without spin–orbit coupling, and then the Boltzmann equation, whose result our own script scales to the converged plasma energy", "program": "dft", "known_error": "In our tests it gave 0.35 to 1.6 times the measured resistivities of 37 compounds, and typically 0.85 times."}, "notes": ["The mesh of phonons stands for a supercell 12 Å wide. The electrons' smearing of 0.4 eV, with which the phonons were calculated, can hide a weak charge-density wave. For the sums over the Fermi surface, the phonons and their coupling were interpolated onto a much denser mesh.", "The resistivity that is given without an axis is the inverse of the conductivity's mean over directions, the mean free path is a mean too, and the plasma energy a root mean square.", "In our tests on 20 superconductors, λ in r²SCAN was typically 1.5 times the value inferred from experiment.", "The remaining notes are on the crystal's structure and ground state.", "A real form can lie above another if it is made at high pressure or temperature. DFT can also misrank two forms, as r²SCAN puts rutile above anatase, and hcp Co above bcc."], "caution": "Some of these results are doubtful; see the notes after them.", "values": {"resistivity_300K_microohm_cm": 38, "resistivity_by_axis_300K_microohm_cm": {"a": 35, "c": 46}, "resistivity_rise_300K_percent_per_K": 0.42, "resistivity_77K_microohm_cm": 3.9, "resistivity_of_8nm_wire_along_best_of_three_axes_300K_microohm_cm": 51, "current_weighted_mean_free_path_300K_nm": 5.3, "drude_lifetime_300K_fs": 13, "electronic_thermal_conductivity_by_wiedemann_franz_300K_W_per_m_K": 19, "plasma_energy_eV": 3.1, "plasma_energy_by_axis_eV": {"a": 3.3, "c": 2.7}, "root_mean_square_fermi_speed_1e6_m_per_s": 0.33, "states_of_both_spins_at_fermi_level_per_eV_per_atom": 0.41, "electron_phonon_coupling_lambda": 0.34, "transport_electron_phonon_coupling": 0.37, "phonon_energy_below_which_half_of_the_transport_coupling_lies_meV": 26, "phonon_energy_below_which_half_of_the_resistivity_at_77K_lies_meV": 16}, "structure": {"origin_choice": 2, "cell": {"a": 4.128, "c": 8.856}, "sites": [["Ti", "8e", 0, 0.25, 0.1061], ["N", "4a", 0, 0.75, 0.125]], "relaxed_in": "r²SCAN", "starting_structure": "a measured one from the Crystallography Open Database"}, "ground_state": {"method": "r²SCAN", "program": "dft", "energy_above_hull_meV_per_atom": 16, "magnetic_order": "none"}, "notes_on_the_results": {"notes": ["In μΩ cm, the resistivity is 1207 times the transport coupling, λ_tr, over the square of the plasma energy in eV, times 0.86 for how fully 300 K excites the phonons, and times 0.95 for the rest: the current favours the states that scatter least, and the bands change within kT of the Fermi level. The rise with temperature and the value at 77 K are by Ziman's formula, which at 77 K lay 10 to 80% above the full Boltzmann equation in our tests.", "The wire is a square one along a, the best of three directions at right angles, whose walls scatter every electron diffusely. Wires in other directions may differ: in our two tests on cubic metals, they gave up to 7% more in NiAl, and about twice as much in ReO₃.", "The mean free path isn't scaled to the converged plasma energy, and its convergence with the mesh for the Fermi surface wasn't checked. With an eighth of the points on the mesh for the Fermi surface, the resistivity comes out 2% lower, and changes by up to 4% along single directions, and the wire's differs by 4%. The full mesh's density of states is within 3% of the converged one. The phonons' own mesh wasn't refined. At q = (0.5, 0, 0.5) in the reciprocal axes of the cell that is given, where a distortion would double the primitive cell, the phonons are merely interpolated, so an instability there could be missed.", "The remaining notes are on the crystal's structure and ground state.", "The crystal lies 16 meV per atom above another structure of this formula, a measured one (COD 1100031) in space group P4_2/mnm."]}, "run_times": {"this_property": ["r²SCAN single point, 2 runs (6 atoms): 5 s (128 k-points) and 8 s (1,152 k-points) on 4 vCPUs (AMD EPYC).", "r²SCAN relaxation (6 atoms, 600 k-points, 6 steps): 9 s on 4 vCPUs (AMD EPYC).", "r²SCAN DFPT electron–phonon coupling with its ground state, Boltzmann resistivity and Eliashberg equations (6 atoms, 432 k-points, 16-point q-mesh, 16,000-point fine k- and q-mesh): 40 min on 16 vCPUs (AMD EPYC).", "Together these used 11 vCPU-hours."]}}